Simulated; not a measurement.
{"formula": "CoBr2", "space_group": "P-3m1", "property": "a calculation that gave no result", "of": "relaxed structure and ground state", "method": {"name": "AM05", "program": "VASP 6.6.1", "in_general": "The crystal is relaxed with density functional theory in VASP, a plane-wave PAW code, using AM05, a GGA functional, with spin. DFT starts from a learned potential's guess (PET-MAD or PET-OMat) where that lies near the starting structure, and from the starting structure too where the guess goes far. A few collinear magnetic orders are tried wherever a moment survives, and the relaxation keeps the starting symmetry unless such an order lowers it. All this is at 0 K, for perfectly ordered crystals, without zero-point energy, spin–orbit coupling, a Hubbard U or long-range dispersion forces. VASP gives the energies, forces and stresses, and our own optimiser moves the atoms and the cell, with the stress corrected for the finite cutoff."}, "notes": ["Its times may leave out other runs that it had begun."], "structure": {"relaxed_in": null, "starting_structure": "a calculated one from the Materials Project", "before_relaxation": {"space_group": "P-3m1", "cell": {"a": 3.743, "c": 6.413}, "sites": [["Co", "1a", 0, 0, 0], ["Br", "2d", "1/3", "2/3", 0.222]]}}, "notes_on_the_results": {"notes": ["The electrons did not reach self-consistency."]}, "run_times": {"this_calculation": ["VASP, AM05 single point (3 atoms, 75 k-points, spin-polarised, light settings): 12 s on 16 vCPUs (AMD EPYC).", "The learned potential PET-OMat, finite-difference Hessian to precondition DFT's relaxation, 4 runs (3 atoms): 9 to 11 s each on 4 vCPUs, summing to 39 s.", "VASP, AM05 relaxation, 3 runs (3 atoms, spin-polarised): from 19 min (288 k-points, 12 steps) to 70 min (243 k-points, 11 steps) on 16 vCPUs, summing to 2.0 h.", "VASP, AM05 single point, with its SCF unconverged, 22 runs (light settings): from 3.9 min (3 atoms, 144 k-points) to 50 min (12 atoms, 36 k-points, spin-polarised) on 16 vCPUs, summing to 7.1 h.", "VASP, check of an input that wasn't run, unfinished, 12 runs: 1 to 2 s each on 16 vCPUs, summing to 22 s.", "VASP, AM05 relaxation, with its SCF unconverged, 2 runs (3 atoms, 900 k-points, spin-polarised): 20 to 32 min each on 16 vCPUs.", "Together these used 160 vCPU-hours."]}}